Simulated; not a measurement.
{"material": "amorphous Si₂₄Ge₂₂S₄₈Te₆", "family": "infrared chalcogenide glasses", "design": {"base": "S", "second": "Ge", "second_percent": 22, "third": "Si", "third_percent": 24, "fourth": "Te", "fourth_percent": 6}, "nominal_atomic_percent": {"Ge": 22.0, "S": 48.0, "Si": 24.0, "Te": 6.0}, "method": "One cell of this glass, which learned potentials quenched from the melt and DFT then relaxed. One cell's values scatter about the glass's. The melts were cooled under a load, which was chosen to bring six trial glasses near their measured densities. So fast a quench leaves more disorder than a real glass has, and the composition may really crystallise or unmix. VASP then calculated the cells in r²SCAN+rVV10 at one k-point, without spin. A cell counts as relaxed if no force is over 0.15 eV/Å. A learned potential proposes how the ions follow a strain or a field, and directions in which it slides are pinned. That can leave one cell's modulus a fifth too high. The moduli are Voigt's averages, an upper bound. Neighbours are counted within 0.4 Å of the sum of their covalent radii but not across four-membered rings, and their means are over the atoms. The mean bond length averages each kind of bond's median. The formation energy is from the elements' crystals and molecules, whose runs had their own cutoff and k-meshes, with no correction. The electrons' responses are plain r²SCAN's. The spectrum is of independent electrons on a finer mesh, with the empty bands raised by HSE06's shift. Tauc's line is fitted where α is 100,000 to 400,000 per cm. The index is at 1550 nm, from that spectrum alone. The index leaves out the defects' absorption, below the Tauc gap or under 0.25 eV in r²SCAN. A nearly gapless cell's index can be a fifth from the others'.", "check_against_measurements": {"summary": "Against measurements on chalcogenide films and glasses, this method's mean error, and its root-mean-square error in a change, were: density 3% low and 4% (32 cases, and 1 with no value); Young's modulus 14% low and 20% (32 cases); index 7% high and 11% (18 cases); dielectric constant κ 4% high and 24% (8 cases, and 2 with no value); Tauc gap 22% low and 29% (27 cases). Over amorphous materials of all sorts, they were 1% high and 2% for 50 bond lengths, and 1% high and 13% for 53 coordination numbers. Between like materials the Tauc gap did no better than predicting no change. There were too few cases to judge dielectric constant κ. No formation energy or thermal conductivity was compared.", "properties": {"density": {"bar": "met", "least_change_taken_as_resolved": "10%"}, "Young's modulus": {"bar": "missed, with an error in a change of 20%, against a bar of 13% and 44% for predicting no change", "least_change_taken_as_resolved": "22%"}, "refractive index": {"bar": "missed, with an error in a change of 11%, against a bar of 3.5% and 22% for predicting no change", "least_change_taken_as_resolved": "13%"}, "mean bond length": {"bar": "missed, with an error in a change of 2.7% among films, against a bar of 2% and 22% for predicting no change", "least_change_taken_as_resolved": "4%"}, "mean coordination number": {"bar": "missed, with an error in a change of 13% (15% among films), against a bar of 10% and 69% for predicting no change", "least_change_taken_as_resolved": "17%"}}, "failed": {"Tauc gap, between like materials": "an error in a change of 29%, against a bar of 9% and 24% for predicting no change"}}, "atoms_in_the_cell": {"Ge": 22, "S": 48, "Si": 24, "Te": 6}, "density_g_per_cm3": 2.783, "youngs_modulus_gpa": 19.936, "mean_coordination": 2.86, "mean_bond_length_angstrom": 2.287, "formation_energy_ev_per_atom": -0.372, "static_dielectric_constant": 8.309, "refractive_index": 2.482, "tauc_gap_ev": 1.159, "bulk_modulus_gpa": 14.438, "shear_modulus_gpa": 7.85, "electronic_dielectric_constant": 6.058, "hse06_gap_between_levels_at_gamma_ev": 1.103, "failures": [], "structure_from_the_learned_potential": {"cubic_cell_side_angstrom": 13.972, "positions_angstrom": {"Ge": [[4.512, 8.927, 1.578], [1.857, 9.266, 1.18], [8.736, 12.694, 12.311], [3.616, 10.335, 12.359], [3.797, 0.746, 13.189], [5.639, 13.57, 0.325], [5.238, 6.48, 2.184], [3.756, 12.736, 9.642], [0.454, 9.943, 13.014], [7.296, 0.698, 12.764], [9.643, 7.172, 10.72], [3.074, 5.557, 1.519], [1.627, 8.377, 3.491], [7.504, 11.555, 10.458], [5.269, 1.871, 11.501], [3.948, 8.944, 4.037], [5.142, 10.834, 10.414], [3.098, 5.304, 5.66], [1.748, 5.923, 3.54], [8.695, 1.596, 0.801], [3.31, 7.224, 13.553], [9.884, 12.211, 0.672]], "S": [[2.603, 7.658, 10.216], [7.901, 5.59, 13.585], [11.208, 6.506, 13.663], [7.615, 5.169, 6.677], [11.58, 8.507, 10.965], [5.11, 5.918, 8.468], [9.004, 6.837, 2.538], [11.675, 1.412, 4.841], [10.89, 10.499, 7.143], [0.218, 0.174, 7.013], [13.366, 1.077, 11.929], [4.268, 2.784, 3.6], [4.648, 4.067, 11.51], [12.576, 7.393, 2.705], [10.912, 0.526, 0.447], [13.633, 6.638, 8.827], [0.826, 1.908, 4.046], [0.386, 9.6, 4.926], [12.756, 3.058, 8.972], [12.274, 10.033, 0.111], [10.328, 6.121, 8.769], [8.527, 13.743, 2.26], [12.634, 3.871, 2.181], [5.174, 9.436, 8.653], [8.637, 9.701, 9.76], [10.383, 9.894, 3.64], [6.881, 1.777, 5.668], [10.631, 13.169, 11.135], [2.395, 7.291, 6.728], [9.637, 2.842, 7.569], [2.598, 11.936, 3.117], [7.733, 4.131, 10.144], [2.023, 4.415, 8.849], [4.175, 10.373, 5.753], [2.12, 11.752, 8.403], [13.739, 4.557, 11.681], [3.619, 13.779, 5.896], [10.524, 7.264, 5.573], [13.286, 12.593, 3.96], [5.782, 3.193, 0.536], [12.852, 4.702, 5.315], [2.468, 1.998, 0.537], [9.46, 3.702, 4.135], [10.577, 2.751, 11.773], [6.113, 12.208, 3.877], [5.974, 7.187, 11.286], [9.099, 8.965, 13.613], [7.913, 9.528, 6.242]], "Si": [[9.292, 6.984, 0.435], [8.03, 3.278, 2.613], [13.565, 0.444, 4.997], [0.035, 4.683, 9.547], [12.932, 2.949, 4.088], [11.169, 8.598, 13.012], [6.376, 13.883, 2.578], [6.29, 2.03, 3.61], [4.125, 12.146, 4.615], [8.85, 10.618, 7.839], [8.355, 3.311, 5.93], [11.293, 0.797, 12.304], [8.833, 4.68, 8.361], [1.067, 11.582, 4.646], [9.942, 9.318, 5.655], [3.862, 3.31, 1.529], [1.811, 12.791, 6.583], [13.372, 5.515, 3.382], [5.937, 5.254, 10.325], [4.666, 7.648, 9.639], [10.672, 7.782, 3.531], [6.899, 4.899, 1.386], [1.784, 6.533, 8.566], [12.6, 2.883, 11.089]], "Te": [[4.636, 1.135, 9.065], [5.67, 10.85, 0.09], [2.368, 12.853, 11.982], [7.828, 12.848, 8.224], [0.682, 7.339, 13.593], [5.339, 6.832, 4.78]]}}, "structure_relaxed_by_dft": {"cubic_cell_side_angstrom": 13.977, "positions_angstrom": {"Ge": [[4.528, 8.901, 1.558], [1.874, 9.388, 1.155], [8.712, 12.832, 12.23], [3.632, 10.304, 12.435], [3.834, 0.724, 13.257], [5.741, 13.584, 0.355], [5.17, 6.45, 2.204], [3.732, 12.721, 9.656], [0.371, 9.962, 13.0], [7.376, 0.842, 12.879], [9.647, 7.027, 10.717], [2.987, 5.527, 1.612], [1.661, 8.472, 3.486], [7.451, 11.641, 10.457], [5.334, 1.807, 11.527], [3.978, 9.002, 4.022], [5.117, 10.829, 10.431], [3.021, 5.34, 5.68], [1.653, 6.019, 3.596], [8.951, 1.817, 0.811], [3.33, 7.154, 13.628], [9.844, 12.157, 0.555]], "S": [[2.627, 7.673, 10.258], [7.9, 5.485, 13.612], [11.218, 6.461, 13.681], [7.594, 5.181, 6.677], [11.529, 8.42, 10.949], [5.104, 5.899, 8.477], [8.998, 6.777, 2.533], [11.703, 1.479, 4.882], [10.802, 10.574, 7.1], [0.301, 0.242, 7.009], [13.495, 0.851, 11.578], [4.136, 2.657, 3.609], [4.63, 3.986, 11.46], [12.527, 7.518, 2.735], [11.455, 13.857, 0.297], [13.646, 6.661, 8.944], [0.827, 2.092, 4.103], [0.402, 9.703, 4.896], [12.691, 3.135, 8.977], [12.187, 10.028, 0.045], [10.318, 6.073, 8.731], [8.694, 13.887, 2.229], [12.595, 3.962, 2.21], [5.255, 9.39, 8.694], [8.685, 9.829, 9.819], [10.209, 9.921, 3.616], [6.764, 1.824, 5.695], [10.519, 13.243, 10.909], [2.407, 7.345, 6.802], [9.577, 2.8, 7.538], [2.695, 11.986, 3.119], [7.75, 4.11, 10.15], [2.015, 4.432, 8.82], [4.246, 10.409, 5.756], [2.146, 11.739, 8.365], [13.892, 4.407, 11.708], [3.717, 13.8, 5.917], [10.473, 7.31, 5.568], [13.402, 12.736, 3.913], [5.599, 3.28, 0.493], [12.757, 4.825, 5.334], [2.408, 2.03, 0.473], [9.361, 3.676, 4.104], [10.806, 2.604, 12.037], [6.221, 12.219, 3.854], [5.97, 7.121, 11.318], [9.038, 8.848, 13.559], [7.842, 9.477, 6.314]], "Si": [[9.285, 6.905, 0.43], [7.889, 3.259, 2.598], [13.624, 0.563, 5.003], [0.043, 4.672, 9.581], [12.901, 3.061, 4.129], [11.116, 8.532, 12.997], [6.549, 13.922, 2.582], [6.193, 2.028, 3.626], [4.235, 12.176, 4.615], [8.784, 10.635, 7.853], [8.292, 3.318, 5.912], [11.488, 0.548, 12.264], [8.81, 4.642, 8.336], [1.135, 11.673, 4.624], [9.851, 9.352, 5.654], [3.762, 3.282, 1.564], [1.879, 12.851, 6.57], [13.275, 5.624, 3.402], [5.936, 5.205, 10.326], [4.685, 7.619, 9.672], [10.591, 7.828, 3.53], [6.799, 4.883, 1.379], [1.777, 6.552, 8.617], [12.699, 2.763, 11.086]], "Te": [[4.581, 1.122, 9.099], [5.75, 10.836, 0.075], [2.431, 12.792, 12.079], [7.657, 12.843, 8.133], [0.708, 7.369, 13.711], [5.278, 6.847, 4.79]]}}, "run_times": ["melt and quench on a learned NEP in LAMMPS, and an anneal on PET-MAD-S 1.6, 6 runs (100 atoms): 1,001 to 1,395 s each on 4 vCPUs (AMD EPYC).", "r²SCAN+rVV10 relaxation in VASP, 6 runs (100 atoms): 338 to 1,427 s each on 16 vCPUs (AMD EPYC).", "r²SCAN response to a field in VASP, with no result: 3,359 s on 16 vCPUs (Intel Xeon).", "r²SCAN+rVV10 elastic constants in VASP, 6 runs (100 atoms): 770 to 1,288 s each on 16 vCPUs (AMD EPYC, Intel Xeon).", "HSE06 levels in VASP, 4 runs (100 atoms): 75 to 284 s each on 16 vCPUs (AMD EPYC, Intel Xeon).", "r²SCAN optical spectrum in VASP, 4 runs (100 atoms): 307 to 609 s each on 16 vCPUs (AMD EPYC, Intel Xeon).", "r²SCAN response to a field in VASP, 3 runs (100 atoms): 1,778 to 2,788 s each on 16 vCPUs (AMD EPYC, Intel Xeon).", "r²SCAN+rVV10 force constants in VASP, 3 runs (100 atoms): 494 to 751 s each on 16 vCPUs (AMD EPYC, Intel Xeon)."]}